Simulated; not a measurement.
{"formula": "Sr3Cr2NbO9", "space_group": "P-3m1", "property": "effective masses", "method": {"name": "r²SCAN+U without spin–orbit coupling or phonons, as the bare bands' conductivity masses, averaged over each edge's carriers at 300 K", "program": "The DFT code and BoltzTraP2 26.3.1"}, "notes": ["A carrier's mass is the harmonic mean over directions.", "The distance to the next band is the least at one k-point, among the states within 0.1 eV of the edge.", "The masses are averaged over magnetic domains.", "The moments are held in their order, which a real crystal may have lost at 300 K. Another order, even of nearly the same energy, can halve or double a heavy mass.", "These masses can depend strongly on the U, and with the same U two codes differed by a quarter in one of our tests. Real carriers in such a crystal may hop as small polarons, which are left out.", "The remaining notes are on the crystal's structure and ground state.", "r²SCAN+U can choose the wrong magnetic order, or give one to a crystal that really has none."], "caution": "Some of these results are doubtful; see the notes after them.", "values": {"electron_mass_mₑ": 5.5, "electron_masses_by_direction_mₑ": {"in the ab plane": 8.2, "along c": 3.4}, "electron_density_of_states_mass_mₑ": 8.0, "effective_density_of_conduction_states_at_300_K_per_cm3": 5.7e+20, "distance_to_the_next_conduction_band_of_its_spin_eV": 2.16, "hole_mass_mₑ": 5.9, "hole_masses_by_direction_mₑ": {"in the ab plane": 7.0, "along c": 4.4}, "hole_density_of_states_mass_mₑ": 5.4, "effective_density_of_valence_states_at_300_K_per_cm3": 3.2e+20, "distance_to_the_next_valence_band_of_its_spin_eV": 0.03}, "structure": {"cell": {"a": 5.513, "c": 6.769}, "sites": [["Sr", "1a", 0, 0, 0], ["Sr", "2d", "1/3", "2/3", 0.322], ["Cr", "2d", "1/3", "2/3", 0.8425], ["Nb", "1b", 0, 0, 0.5], ["O", "3e", 0.5, 0, 0], ["O", "6i", 0.1683, 0.8317, 0.669]], "relaxed_in": "r²SCAN+U (U = 1 eV on Cr)", "starting_structure": "a calculated one from the Alexandria database"}, "ground_state": {"method": "r²SCAN+U", "program": "dft", "energy_above_hull_meV_per_atom": 17, "magnetic_order": "antiferromagnetic"}, "notes_on_the_results": {"notes": ["HSE06 puts a band edge in another valley, so the masses may differ from these.", "The gap of these bands, 0.27 eV, is well under HSE06's, 0.94, but HSE06 can overstate the gaps of such compounds, so either may be the nearer.", "The real crystal may be a metal, without these band edges.", "The magnetic cell is twice as large as the crystal's primitive cell. That folds the bands, so the next band can be the same one, brought from another wavevector.", "The remaining notes are on the crystal's structure and ground state.", "The pattern of the opposed spins is in doubt, since the order that was lowest in rougher runs seems to lack a change of structure by which the ground state gained.", "In its magnetic order, a distortion strains the crystal by up to 1.0% and shifts atoms by up to 0.05 Å, which is averaged out in the structure that is given.", "In our tests on oxides of tetravalent or pentavalent Cr, so narrow a gap in r²SCAN with a U was typically a quarter of HSE06's. So it may be several times too narrow, though the only one that we could set against measurement was too wide."], "on_the_method": {"known_error": "We have no test on magnets or on bands as narrow as its electrons' and holes', whose masses depend strongly on the functional and the U, and whose real carriers often hop as small polarons."}}, "run_times": {"this_property": ["r²SCAN+U single point with band energies, 5 runs (30 atoms, 144 k-points, spin-polarised): from 98 s (bands at 101 k-points) to 3.2 min (bands at 320 k-points) on 16 vCPUs (AMD EPYC), summing to 12 min.", "BoltzTraP2, band interpolation and Boltzmann transport (30 atoms, 12 bands, 638 irreducible k-points): 14 s on 4 vCPUs (AMD EPYC).", "Together these used 3.3 vCPU-hours."]}}